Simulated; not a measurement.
{"series": "Hf adatoms at steps of Cu", "what_changes": "the step", "about": "These values are gathered from the members' own records, and the series may have further members that aren't given here. A pair of members is compared in the methods that have both. The methods disagree on it if two put it in opposite orders, each by more than any stated margin, and it's otherwise too close to tell if one is within that margin. Signs are counted likewise. A percentage is null where the mean size is within the margin. Agreement between methods doesn't show that they're right.", "quantities": [{"quantity": "barrier for hopping along the step's foot, in eV", "methods_and_checks": ["Plane-wave PAW in the DFT code. Sites and paths were searched on a learned potential that was corrected to each member's first method, and were converged in every semilocal one, while any hybrid's values are single points. The steps lie only four to six rows apart, and wider terraces weren't tried. That, the slab's thinness and its k-mesh can each move a small value by a large part of itself. A barrier for hopping is the highest saddle on the lowest route that was found from the adatom's lowest site to a copy of it, less that site's energy. Against 5 measured barriers along steps, r²SCAN+rVV10's median error is 35% (0.27 eV), and against 10 measured Ehrlich–Schwoebel barriers it is 0.15 eV (120% of their mean size), with 0.68 eV the worst. PBEsol's are 39% and 136%, and RPBE's 30% and 98%. Always guessing the median measured value would err by 18% and 0.05 eV (44%), so both miss our marks. It was noticed afterwards that one measured descent probably counts from a trap at the step's brink. Counted so, r²SCAN+rVV10's median error falls to 0.10 eV (85%), which still misses. Real steps have kinks, at which descent can be easier."], "members": [{"member": "a B step (with a triangular microfacet) of Cu(111)", "note": "Its own record lists a doubt, and the adatom is only metastable on the surface.", "r²SCAN+rVV10": 0.214, "PBEsol": 0.224, "RPBE": 0.197}, {"member": "a close-packed step of Cu(100)", "note": "Its own record lists a doubt, and the adatom is only metastable on the surface.", "r²SCAN+rVV10": 0.347, "PBEsol": 0.351, "RPBE": 0.327}, {"member": "an A step (with a square microfacet) of Cu(111)", "note": "Its own record lists a doubt, and the adatom is only metastable on the surface.", "r²SCAN+rVV10": 0.247, "PBEsol": 0.261, "RPBE": 0.259}], "agreement": {"margin": 0.02, "all methods": {"on_each_member's_sign": {"agree": 3, "disagree": 0}, "on_each_pair's_order": {"agree": 3, "disagree": 0}}, "PBEsol against r²SCAN+rVV10": {"on_each_member's_sign": {"agree": 3, "disagree": 0}, "on_each_pair's_order": {"agree": 3, "disagree": 0}, "mean_difference": 0.00933, "mean_absolute_difference_as_percent_of_the_mean_size": 3.5, "mean_absolute_difference_in_changes_between_members_as_percent_of_their_mean_size": 7.5}, "RPBE against r²SCAN+rVV10": {"on_each_member's_sign": {"agree": 3, "disagree": 0}, "on_each_pair's_order": {"agree": 3, "disagree": 0}, "mean_difference": -0.00833, "mean_absolute_difference_as_percent_of_the_mean_size": 6.1, "mean_absolute_difference_in_changes_between_members_as_percent_of_their_mean_size": 24.1}}}, {"quantity": "Ehrlich–Schwoebel barrier, by a hop, in eV", "methods_and_checks": ["Plane-wave PAW in the DFT code. Sites and paths were searched on a learned potential that was corrected to each member's first method, and were converged in every semilocal one, while any hybrid's values are single points. The steps lie only four to six rows apart, and wider terraces weren't tried. That, the slab's thinness and its k-mesh can each move a small value by a large part of itself. An Ehrlich–Schwoebel barrier is the descent's saddle less that of the terrace's hop. Against 5 measured barriers along steps, r²SCAN+rVV10's median error is 35% (0.27 eV), and against 10 measured Ehrlich–Schwoebel barriers it is 0.15 eV (120% of their mean size), with 0.68 eV the worst. PBEsol's are 39% and 136%, and RPBE's 30% and 98%. Always guessing the median measured value would err by 18% and 0.05 eV (44%), so both miss our marks. It was noticed afterwards that one measured descent probably counts from a trap at the step's brink. Counted so, r²SCAN+rVV10's median error falls to 0.10 eV (85%), which still misses. Real steps have kinks, at which descent can be easier."], "members": [{"member": "a B step (with a triangular microfacet) of Cu(111)", "note": "Its own record lists a doubt, and the adatom is only metastable on the surface.", "r²SCAN+rVV10": 1.152, "PBEsol": 1.108, "RPBE": 0.97}, {"member": "a close-packed step of Cu(100)", "note": "Its own record lists a doubt, and the adatom is only metastable on the surface.", "r²SCAN+rVV10": 1.019, "PBEsol": 1.05}, {"member": "an A step (with a square microfacet) of Cu(111)", "note": "Its own record lists a doubt, and the adatom is only metastable on the surface.", "r²SCAN+rVV10": 1.137, "PBEsol": 1.163, "RPBE": 1.013}], "agreement": {"margin": 0.02, "all methods": {"on_each_member's_sign": {"agree": 3, "disagree": 0}, "on_each_pair's_order": {"agree": 2, "disagree": 0, "too_close_to_tell": 1}}, "PBEsol against r²SCAN+rVV10": {"on_each_member's_sign": {"agree": 3, "disagree": 0}, "on_each_pair's_order": {"agree": 2, "disagree": 0, "too_close_to_tell": 1}, "mean_difference": 0.00433, "mean_absolute_difference_as_percent_of_the_mean_size": 3.1, "mean_absolute_difference_in_changes_between_members_as_percent_of_their_mean_size": 56.4}, "RPBE against r²SCAN+rVV10": {"on_each_member's_sign": {"agree": 2, "disagree": 0}, "on_each_pair's_order": {"agree": 0, "disagree": 0, "too_close_to_tell": 1}, "mean_difference": -0.153, "mean_absolute_difference_as_percent_of_the_mean_size": 13.4, "mean_absolute_difference_in_changes_between_members_as_percent_of_their_mean_size": null}}}, {"quantity": "Ehrlich–Schwoebel barrier, by exchange, in eV", "methods_and_checks": ["Plane-wave PAW in the DFT code. Sites and paths were searched on a learned potential that was corrected to each member's first method, and were converged in every semilocal one, while any hybrid's values are single points. The steps lie only four to six rows apart, and wider terraces weren't tried. That, the slab's thinness and its k-mesh can each move a small value by a large part of itself. An Ehrlich–Schwoebel barrier is the descent's saddle less that of the terrace's hop. Against 5 measured barriers along steps, r²SCAN+rVV10's median error is 35% (0.27 eV), and against 10 measured Ehrlich–Schwoebel barriers it is 0.15 eV (120% of their mean size), with 0.68 eV the worst. PBEsol's are 39% and 136%, and RPBE's 30% and 98%. Always guessing the median measured value would err by 18% and 0.05 eV (44%), so both miss our marks. It was noticed afterwards that one measured descent probably counts from a trap at the step's brink. Counted so, r²SCAN+rVV10's median error falls to 0.10 eV (85%), which still misses. Real steps have kinks, at which descent can be easier."], "members": [{"member": "a B step (with a triangular microfacet) of Cu(111)", "note": "Its own record lists a doubt, and the adatom is only metastable on the surface.", "r²SCAN+rVV10": 0.01, "PBEsol": -0.003, "RPBE": -0.009}, {"member": "a close-packed step of Cu(100)", "note": "Its own record lists a doubt, and the adatom is only metastable on the surface.", "r²SCAN+rVV10": -0.091, "PBEsol": -0.115}, {"member": "an A step (with a square microfacet) of Cu(111)", "note": "Its own record lists a doubt, and the adatom is only metastable on the surface.", "r²SCAN+rVV10": 0.11, "PBEsol": 0.085, "RPBE": 0.034}], "agreement": {"margin": 0.02, "all methods": {"on_each_member's_sign": {"agree": 2, "disagree": 0, "too_close_to_tell": 1}, "on_each_pair's_order": {"agree": 3, "disagree": 0}}, "PBEsol against r²SCAN+rVV10": {"on_each_member's_sign": {"agree": 2, "disagree": 0, "too_close_to_tell": 1}, "on_each_pair's_order": {"agree": 3, "disagree": 0}, "mean_difference": -0.0207, "mean_absolute_difference_as_percent_of_the_mean_size": 29.4, "mean_absolute_difference_in_changes_between_members_as_percent_of_their_mean_size": 6.0}, "RPBE against r²SCAN+rVV10": {"on_each_member's_sign": {"agree": 1, "disagree": 0, "too_close_to_tell": 1}, "on_each_pair's_order": {"agree": 1, "disagree": 0}, "mean_difference": -0.0475, "mean_absolute_difference_as_percent_of_the_mean_size": 79.2, "mean_absolute_difference_in_changes_between_members_as_percent_of_their_mean_size": 57.0}}}, {"quantity": "energy at the step's foot, from the terrace, in eV", "methods_and_checks": ["Plane-wave PAW in the DFT code. Sites and paths were searched on a learned potential that was corrected to each member's first method, and were converged in every semilocal one, while any hybrid's values are single points. The steps lie only four to six rows apart, and wider terraces weren't tried. That, the slab's thinness and its k-mesh can each move a small value by a large part of itself. It is negative where the step's foot binds the adatom more strongly than the terrace does. It wasn't checked against measurements."], "members": [{"member": "a B step (with a triangular microfacet) of Cu(111)", "note": "Its own record lists a doubt, and the adatom is only metastable on the surface.", "r²SCAN+rVV10": -1.185, "PBEsol": -1.161, "RPBE": -0.984}, {"member": "a close-packed step of Cu(100)", "note": "Its own record lists a doubt, and the adatom is only metastable on the surface.", "r²SCAN+rVV10": -0.905, "PBEsol": -0.852, "RPBE": -0.742}, {"member": "an A step (with a square microfacet) of Cu(111)", "note": "Its own record lists a doubt, and the adatom is only metastable on the surface.", "r²SCAN+rVV10": -1.156, "PBEsol": -1.139, "RPBE": -0.975}], "agreement": {"margin": 0.02, "all methods": {"on_each_member's_sign": {"agree": 3, "disagree": 0}, "on_each_pair's_order": {"agree": 2, "disagree": 0, "too_close_to_tell": 1}}, "PBEsol against r²SCAN+rVV10": {"on_each_member's_sign": {"agree": 3, "disagree": 0}, "on_each_pair's_order": {"agree": 3, "disagree": 0}, "mean_difference": 0.0313, "mean_absolute_difference_as_percent_of_the_mean_size": 2.9, "mean_absolute_difference_in_changes_between_members_as_percent_of_their_mean_size": 12.9}, "RPBE against r²SCAN+rVV10": {"on_each_member's_sign": {"agree": 3, "disagree": 0}, "on_each_pair's_order": {"agree": 2, "disagree": 0, "too_close_to_tell": 1}, "mean_difference": 0.182, "mean_absolute_difference_as_percent_of_the_mean_size": 16.8, "mean_absolute_difference_in_changes_between_members_as_percent_of_their_mean_size": 13.6}}}, {"quantity": "adsorption energy at the step's foot, in eV", "methods_and_checks": ["Plane-wave PAW in the DFT code. Sites and paths were searched on a learned potential that was corrected to each member's first method, and were converged in every semilocal one, while any hybrid's values are single points. The steps lie only four to six rows apart, and wider terraces weren't tried. That, the slab's thinness and its k-mesh can each move a small value by a large part of itself. An adsorption energy is from the clean slab and the free atom, and is negative where the atom binds. Against 26 measured adsorption energies of metal atoms, nearly all on metals, r²SCAN+rVV10's median error is 26% (0.53 eV; always guessing the measured median gives 15%), and it binds too strongly in 21. That misses our mark of 10%."], "members": [{"member": "a B step (with a triangular microfacet) of Cu(111)", "note": "Its own record lists a doubt, and the adatom is only metastable on the surface.", "r²SCAN+rVV10": -5.724, "PBEsol": -6.175, "RPBE": -4.76}, {"member": "a close-packed step of Cu(100)", "note": "Its own record lists a doubt, and the adatom is only metastable on the surface.", "r²SCAN+rVV10": -5.648, "PBEsol": -6.107, "RPBE": -4.677}, {"member": "an A step (with a square microfacet) of Cu(111)", "note": "Its own record lists a doubt, and the adatom is only metastable on the surface.", "r²SCAN+rVV10": -5.68, "PBEsol": -6.125, "RPBE": -4.693}], "agreement": {"margin": 0.02, "all methods": {"on_each_member's_sign": {"agree": 3, "disagree": 0}, "on_each_pair's_order": {"agree": 2, "disagree": 0, "too_close_to_tell": 1}}, "PBEsol against r²SCAN+rVV10": {"on_each_member's_sign": {"agree": 3, "disagree": 0}, "on_each_pair's_order": {"agree": 2, "disagree": 0, "too_close_to_tell": 1}, "mean_difference": -0.452, "mean_absolute_difference_as_percent_of_the_mean_size": 7.9, "mean_absolute_difference_in_changes_between_members_as_percent_of_their_mean_size": 18.4}, "RPBE against r²SCAN+rVV10": {"on_each_member's_sign": {"agree": 3, "disagree": 0}, "on_each_pair's_order": {"agree": 2, "disagree": 0, "too_close_to_tell": 1}, "mean_difference": 0.974, "mean_absolute_difference_as_percent_of_the_mean_size": 17.1, "mean_absolute_difference_in_changes_between_members_as_percent_of_their_mean_size": 30.3}}}]}